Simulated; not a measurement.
{"formula": "ThTe3", "space_group": "P2_1/m", "property": "large polarons", "method": {"name": "r²SCAN+rVV10, by Fröhlich's model and Feynman's solution of it, from the band masses, the Born charges and the vibrations at Γ, with the response to a field in r²SCAN", "program": "dft", "known_error": "In our tests on six simple semiconductors and halides, the electrons' coupling lay within 20% of the value that follows from measurements in five (listed by Devreese, arXiv:cond-mat/0004497) and was half of it in CuCl (whose measured phonon we took from memory), and holes, edges of d or f bands and compounds of Pb, Bi or Po weren't tested."}, "notes": ["Spin–orbit coupling is left out. Where an edge is made of the levels of Th or Te, other than s levels, it can change that carrier's mass severalfold, and the other values change with the mass.", "Masses are in electron masses, at the polar phonons' energy from each band edge, and α is the Fröhlich coupling. The model leaves out short-range forces, which can trap a carrier whatever its α.", "Here k is in the reciprocal vectors of the cell that is given.", "The remaining notes are on the crystal's structure and ground state.", "Without spin–orbit coupling, a narrow gap in r²SCAN+rVV10 of a compound of Sb, Te, Hg or Tl can be too wide as well as too narrow.", "With spin–orbit coupling a gap in r²SCAN+rVV10 is usually too narrow, so it needn't be nearer the real one than the gap without."], "caution": "Some of these results are doubtful; see the notes after them.", "values": {"electron_frohlich_coupling": 0.67, "electron_polaron_binding_meV": 11, "electron_polaron_mass_m_e": 0.39, "hole_frohlich_coupling": 0.732, "hole_polaron_binding_meV": 12, "hole_polaron_mass_m_e": 0.99, "mean_longitudinal_polar_phonon_meV": 15}, "structure": {"cell": {"a": 6.216, "b": 4.414, "c": 10.506, "beta": 97.71}, "sites": [["Th", "2e", 0.2148, 0.25, 0.341], ["Te", "2e", 0.0549, 0.25, 0.8314], ["Te", "2e", 0.6137, 0.25, 0.8437], ["Te", "2e", 0.7351, 0.25, 0.4367]], "relaxed_in": "r²SCAN+rVV10", "starting_structure": "a calculated one from the Materials Project"}, "ground_state": {"method": "r²SCAN+rVV10", "program": "dft", "energy_above_hull_meV_per_atom": 0, "magnetic_order": "none"}, "notes_on_the_results": {"notes": ["ε∞ is 9.73 and ε₀ is 13.1, and 1/ε∞ − 1/ε₀, as a mean over directions, is 0.0264. The longitudinal polar modes that screen most lie between 11 and 19 meV.", "Electrons, at the zone-boundary point k = (0.5, 0, 0): the conductivity mass is 0.33, and α uses ⟨√m⟩² = 0.62. Summed over the polar modes, α is 0.67, and with a mean phonon of 16 meV the length √(ħ/2mω) is 19.4 Å. The polaron is bound by 11.1 meV, and its mass is 0.39. With the band's anisotropy, the coupling adds to the polaron's mass, to first order, as α = 1.08 would in a round band. By direction and band, the masses run from about 0.12 to 6.1 or more, so one mass stands for them only roughly.", "Holes, at a point near k = (0.29, 0, −0.08): the conductivity mass is 0.87, and α uses ⟨√m⟩² = 0.81. Summed over the polar modes, α is 0.73, and with a mean phonon of 16 meV the length √(ħ/2mω) is 17.4 Å. The polaron is bound by 11.5 meV, and its mass is 0.99.", "Each band within 0.12 eV of an edge is calculated out to 0.4 Å⁻¹ from it, and interpolated smoothly between the calculated directions. The conductivity mass is from the carriers' mean squared speed in those bands, by Boltzmann's weights. Their kT is set to two fifths of the phonons' energy, so that a parabolic band's current would be carried at that energy.", "For the coupling and the range of masses, a band is taken as a parabola in each direction, which understates α and the polaron's mass where it flattens further out. Where it doesn't reach the phonons' energy, the parabola is fitted where it comes nearest to that, and is rough. In the coupling, a split-off band counts by its Boltzmann factor at 300 K, or is left out if it's over 0.04 eV away and flat in some direction. A polaron's mass is the conductivity mass times the factor that Feynman's whole solution gives for the ellipsoid that best fits its band.", "With so narrow a calculated gap, ε∞ and a light band's mass can be far off, and the polarons' values with them."]}, "run_times": {"this_property": ["r²SCAN+rVV10 finite-difference Γ-point phonons with their ground state (8 atoms, 144 k-points): 1.9 min on 16 vCPUs (Intel Xeon).", "r²SCAN DFPT permittivity and Born charges with their ground state (8 atoms, 144 k-points, 540-point k-mesh for the density and further k-points of its own for the field's response): 3.0 min on 16 vCPUs (AMD EPYC).", "r²SCAN+rVV10 single point with band energies, 4 runs (8 atoms, 80 k-points): from 6 s (bands at 105 k-points) to 29 s (bands at 60 k-points) on 16 vCPUs, summing to 60 s.", "r²SCAN+rVV10 single point with band energies, 2 runs (8 atoms, 80 k-points): 13 s (bands at 30 k-points) and 15 s (bands at 1 k-point) on 4 vCPUs (Intel Xeon).", "r²SCAN+rVV10 single point with band energies, 8 runs (8 atoms, 80 k-points): from 14 s to 41 s (both of those: bands at 45 k-points) on 4 vCPUs (Intel Xeon), summing to 2.8 min.", "Together these used 1.8 vCPU-hours."]}}